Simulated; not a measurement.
{"formula": "KYCdBr6", "space_group": "P-31c", "property": "band gap", "method": {"name": "HSE06, without phonons or spin–orbit coupling, but for the values that name the coupling", "program": "dft"}, "notes": ["The change that spin–orbit coupling makes to the gap is from HSE06 made self-consistent with it."], "values": {"band_gap_eV": 4.71, "gap_type": "direct", "valence_top_at": "Γ", "conduction_bottom_at": "Γ", "least_direct_gap_eV": 4.71, "band_gap_with_spin_orbit_eV": 4.57, "least_direct_gap_with_spin_orbit_eV": 4.57}, "structure": {"cell": {"a": 7.175, "c": 13.821}, "sites": [["K", "2b", 0, 0, 0], ["Y", "2c", "1/3", "2/3", 0.25], ["Cd", "2d", "2/3", "1/3", 0.25], ["Br", "12i", -0.0021, 0.3681, 0.1333]], "relaxed_in": "r²SCAN+rVV10", "starting_structure": "a calculated one from the Alexandria database"}, "ground_state": {"method": "r²SCAN+rVV10", "program": "dft", "energy_above_hull_meV_per_atom": 26, "band_gap_eV": 4.03, "magnetic_order": "none"}, "notes_on_the_results": {"on_the_method": {"known_error": "In our tests on ten ionic halides to which it gave 4 to 6 eV, HSE06 was 1.1 to 2.6 eV narrower than the measured band gap."}}, "run_times": {"this_property": ["HSE06 single point with band energies (18 atoms, 12 k-points, bands at 4 k-points): 50 s on 16 vCPUs (Intel Xeon).", "r²SCAN+SOC single point with band energies (18 atoms, 12 k-points, with a search for the band edges over many further k-points): 18 s on 16 vCPUs (Intel Xeon).", "HSE06+SOC single point (18 atoms, 12 k-points): 2.0 min on 16 vCPUs (Intel Xeon).", "r²SCAN single point, 2 runs (18 atoms): 25 s (32 k-points) and 46 s (75 k-points) on 4 vCPUs (Intel Xeon).", "r²SCAN single point with band energies, 2 runs (18 atoms, 32 k-points): 6 s (bands at 16 k-points) and 11 s (bands at 28 k-points) on 16 vCPUs.", "Together these used 60 vCPU-minutes."]}}